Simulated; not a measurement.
{"formula": "TlCuSnTe3", "space_group": "P2_1/m", "property": "Mössbauer parameters", "of": {"nucleus": "119Sn"}, "method": {"name": "r²SCAN+rVV10", "program": "dft", "known_error": "In our tests its isomer shifts missed 27 measured ones by 0.12 mm/s on average, and its splittings were typically a quarter off, and too large for tin(II)."}, "notes": ["The parameters are for atoms at rest. Velocities are for the γ ray of 23.87 keV. The splitting has the sign of eQVzz, for the excited level's tabulated quadrupole moment Q of −132 mb (Stone, IAEA, INDC(NDS)-0833, 2021).", "The isomer shift is against CaSnO₃ or SnO₂, from the density at the nucleus by a straight line that is fitted to the measured shifts of 27 sites. How well it ranks similar crystals hasn't been tested.", "Spin–orbit coupling is left out, which can move the gradients at and beside Tl, Sn and Te. In our tests it moved some heavy elements' by next to nothing, and Bi's in Bi₂Se₃ by over half."], "values": {"sites": {"Sn": {"isomer_shift_mm_per_s": 2.17, "quadrupole_splitting_mm_per_s": 0.23, "Vzz_1e21_V_per_m2": -2.69, "asymmetry": 0.3, "Vzz_axis": "towards a neighbouring Te"}}}, "structure": {"cell": {"a": 9.502, "b": 4.191, "c": 9.541, "beta": 106.87}, "sites": [["Tl", "2e", 0.2256, 0.25, 0.1897], ["Cu", "2e", 0.5619, 0.25, 0.0648], ["Sn", "2e", 0.1453, 0.25, 0.6712], ["Te", "2e", 0.4706, 0.25, 0.782], ["Te", "2e", 0.8239, 0.25, 0.5451], ["Te", "2e", 0.8532, 0.25, 0.1093]], "relaxed_in": "r²SCAN+rVV10", "starting_structure": "a calculated one from the Alexandria database"}, "ground_state": {"method": "r²SCAN+rVV10", "program": "dft", "energy_above_hull_meV_per_atom": 35, "magnetic_order": "none"}, "notes_on_the_results": {"notes": ["By Löwdin's projections, Sn's valence shell holds 1.51 s and 2.21 p electrons, of which the p orbital along the axis of Vzz holds 0.75 electrons, and the two across it 0.73 each on average. These counts move charge from anions to cations, so they compare only between sites with like neighbours, and to about 0.03 electron. In our tests an imbalance of under 0.2 electron followed the gradient poorly. In a few test crystals an s electron was worth about +3.6 mm/s of shift, and a p electron −0.4."]}, "run_times": {"this_property": ["r²SCAN+rVV10 single point with electric field gradients, 2 runs (12 atoms): 32 s (280 k-points) and 58 s (528 k-points) on 16 vCPUs (Intel Xeon).", "r²SCAN+rVV10 single point (12 atoms, 280 k-points): 37 s on 16 vCPUs (Intel Xeon).", "Together these used 34 vCPU-minutes."]}}